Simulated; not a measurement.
{"formula": "Zn2(HPO3)2·5H2O", "space_group": "P-1", "property": "band gap", "method": {"name": "HSE06, without phonons or spin–orbit coupling, but for the values that name the coupling", "program": "dft"}, "notes": ["Coordinates of k are in the reciprocal axes of the conventional cell."], "structure": {"cell": {"a": 7.474, "b": 7.585, "c": 9.42, "alpha": 88.95, "beta": 89.93, "gamma": 85.75}, "sites": [["Zn", "1a", 0, 0, 0], ["Zn", "1h", 0.5, 0.5, 0.5], ["Zn", "2i", -0.0023, 0.4998, 0.2496], ["H", "2i", 0.0393, 0.0843, 0.2595], ["H", "2i", 0.0301, 0.879, 0.2728], ["H", "2i", 0.2316, 0.1124, 0.4813], ["H", "2i", 0.2397, 0.2333, 0.9475], ["H", "2i", 0.2443, 0.7376, 0.6046], ["H", "2i", 0.3399, 0.0556, 0.9004], ["H", "2i", 0.4036, 0.6623, 0.978], ["H", "2i", 0.4052, 0.398, 0.7613], ["H", "2i", 0.3877, 0.0493, 0.1619], ["H", "2i", 0.387, 0.6015, 0.2489], ["H", "2i", 0.425, 0.8116, 0.658], ["H", "2i", 0.468, 0.9044, 0.2663], ["P", "2i", 0.1375, 0.2794, 0.4864], ["P", "2i", 0.2287, 0.6061, 0.9872], ["O", "2i", 0.0053, 0.7187, 0.6333], ["O", "2i", 0.0535, 0.2892, 0.6344], ["O", "2i", 0.0779, 0.9731, 0.2139], ["O", "2i", 0.094, 0.7562, 0.9479], ["O", "2i", 0.2184, 0.4587, 0.8767], ["O", "2i", 0.2137, 0.5341, 0.1395], ["O", "2i", 0.2586, 0.1076, 0.9733], ["O", "2i", 0.2601, 0.424, 0.4538], ["O", "2i", 0.3741, 0.7319, 0.5915], ["O", "2i", 0.4917, 0.0175, 0.2218], ["O", "2i", 0.4921, 0.6436, 0.2971]], "relaxed_in": "r²SCAN", "starting_structure": "a measured one from the Crystallography Open Database"}, "values": {"band_gap_eV": 7.07, "gap_type": "indirect", "valence_top_at": "zone-boundary point k = (0, 0.5, 0.5)", "conduction_bottom_at": "Γ", "least_direct_gap_eV": 7.11, "least_direct_gap_at": "Γ", "band_gap_with_spin_orbit_eV": 7.07}, "ground_state": {"method": "r²SCAN", "program": "dft", "energy_above_hull_meV_per_atom": 10, "band_gap_eV": 5.73, "magnetic_order": "none"}, "notes_on_the_results": {"notes": ["Spin–orbit coupling doesn't change the gap in r²SCAN on this structure, and so is taken not to change HSE06's."], "on_the_method": {"known_error": "In our tests on 19 crystals other than halides to which it gave over 6 eV, HSE06 missed the measured gap, mostly an edge of absorption, by 0.65 eV on average, and was usually too narrow."}}, "run_times": {"this_property": ["HSE06 single point with band energies (54 atoms, 12 k-points, bands at 7 k-points): 52 s on 16 vCPUs (AMD EPYC).", "r²SCAN+SOC single point with band energies (54 atoms, 3×3×3 k-mesh, with a search for the band edges over many further k-points): 42 s on 16 vCPUs (AMD EPYC).", "Together these used 25 vCPU-minutes.", "Of these, the runs added for a study of the band edges with spin–orbit coupling (methods run: r²SCAN+SOC) used 11 vCPU-minutes.", "A calculation may also rest on runs that weren't added for it."]}}